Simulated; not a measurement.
{"material": "Pnma GeSe(100) on P4₂/mnm MgF₂(100)", "family": "junctions of semiconductors and insulators", "design": {"substrate": "MgF2", "film": "GeSe", "fit": 1}, "method": "One abrupt interface between two stoichiometric slabs in vacuum, at 0 K, with the film strained to the substrate. Indices are on the axes of each space group's standard setting. Each crystal was relaxed beforehand in r²SCAN+rVV10 in VASP. The learned potential PET-MAD ranked its faces and endings, and with D3 chose the arrangement, and but for magnetic metals and some other magnets set the film's thinning and inner displacements and each slab's far face, which DFT holds as they are. r²SCAN+rVV10 in our DFT code (PAW, 480 eV, dipole correction) relaxed up to 6 Å on each side of the interface, and the same atoms of each slab alone, for up to three pairs of endings. The values are those of the pair with the highest work of separation less the cost of its two cuts, which is the potential's less what the bare slabs gain in DFT. Band edges are those of the unstrained bulk crystals in HSE06, plus any spin–orbit shift from r²SCAN in VASP, lined up by the atoms' potentials in each slab's middle, and followed to the interface along any field there.", "check_against_measurements": {"summary": "The valence offsets were compared with published measurements on 103 pairs, whatever face was measured, and the conduction offsets on 40, many of them derived from measured gaps. They were 0.91 and 0.93 eV off (root mean square). Half of the valence offsets were within 0.38 eV, but 19 missed by over 1 eV, and the worst by 3.9 eV. Sorted afterwards, those with a face that is said to be made neutral by a partly filled plane, or with a warning of a field, did no better than predicting no change, and those with a gap of over 6 eV were about 1.2 eV off. The work and the dipole are unchecked. About a fifth of the library was added after this comparison: most of its magnets, ordered alloys and semimetals, every crystal of over 24 atoms, and those with Pr, Nd or a noble gas.", "properties": {"valence offset": {"bar": "missed, with a mean error in a change of 0.92 eV, against a bar of 0.35 and 1.76 for predicting no change", "least_change_taken_as_resolved": "0.95 eV"}, "conduction offset": {"bar": "missed, with a mean error in a change of 0.70 eV, against a bar of 0.35 and 1.42 for predicting no change", "least_change_taken_as_resolved": "0.95 eV"}}}, "warnings": ["Nothing tests how far the two crystals would react in time, or whether this interface could be grown. Other faces, endings or oxygen contents can give very different values."], "caution": "Some of these results are doubtful; see the notes after them.", "substrate": {"formula": "MgF2", "space_group": "P4_2/mnm", "lattice_lengths_A": [4.586, 4.586, 3.027], "face": "(100)", "cells_in_the_ending": 1, "outer_planes_before_relaxing": "F, Mg at 0.9 Å, F at 1.8 Å, F at 2.3 Å", "on_the_relaxed_bare_face": "each element's outermost atom lies at a depth of 0.0 Å for F and 1.0 Å for Mg", "hse06_gap_eV": 9.63, "r2scan_rvv10_gap_without_spin_orbit_coupling_eV": 8.14, "spin_orbit_coupling_included": false, "bare_ionisation_energy_eV": 11.62, "bare_electron_affinity_eV": 1.99}, "film": {"formula": "GeSe", "space_group": "Pnma", "lattice_lengths_A": [10.904, 3.785, 4.571], "face": "(100)", "cells_in_the_ending": 1, "outer_planes_before_relaxing": "GeSe, GeSe at 2.6 Å", "on_the_relaxed_bare_face": "each element's outermost atom lies at a depth of 0.0 Å for Ge and 0.2 Å for Se", "note": "The lattice lengths are the unstrained crystal's, and the bare levels the strained film's.", "hse06_gap_eV": 1.33, "r2scan_rvv10_gap_without_spin_orbit_coupling_eV": 1.04, "spin_orbit_coupling_included": true, "bare_ionisation_energy_eV": 4.97, "bare_electron_affinity_eV": 3.64}, "fit": "4 cells of GeSe(100) on 5 of MgF₂(100), with [001] along [010], in 69.4 Å² and 200 atoms; the film is strained by +0.3% and −0.1% in the plane and +0.1% along its normal", "values": {"valence_offset_eV": 6.65, "conduction_offset_eV": -1.65, "work_of_separation_J_per_m2": 0.22, "shortest_distance_across_A": 2.94, "interface_dipole_eV": 0.01, "alignment": "straddling (type I), with the lower conduction edge in GeSe and the higher valence edge in GeSe"}, "standard_errors": {}, "definitions": {"valence_offset_eV": "The film's valence edge less the substrate's.", "conduction_offset_eV": "The film's conduction edge less the substrate's.", "work_of_separation_J_per_m2": "The energy to part the interface into two relaxed slabs, with the film still strained.", "shortest_distance_across_A": "The shortest distance between an atom of the substrate and one of the film.", "interface_dipole_eV": "How far joining raises the film's levels against the substrate's, from where a common vacuum level puts them."}, "search": ["the learned potential PET-MAD, with D3's dispersion, relaxed 32 placings, and has a work of separation of 0.28 J/m² for this one", "MgF₂ ends, before relaxing and in one cell of its face, in F, Mg at 0.9 Å, F at 1.8 Å, F at 2.3 Å", "GeSe ends, before relaxing and in one cell of its face, in GeSe, GeSe at 2.6 Å"], "other_endings": [], "bonding": "shortest distance across 2.94 Å (Ge–F, the film's atom first); contacts within 1.17 times their covalent radii and 0.7 Å of both atoms' shortest: none", "structure": {"cell_A": [[0.0, 4.586, 0.0], [-15.133, 0.0, 0.0], [0.0, 0.0, 60.48]], "symbols": "F Mg F F Mg F F Mg F F Mg F F Mg F F Mg F F Mg F F Mg F F Mg F F Mg F F Mg F F Mg F F Mg F F Mg F F Mg F F Mg F F Mg F F Mg F F Mg F F Mg F F Mg F F Mg F F Mg F F Mg F F Mg F F Mg F F Mg F F Mg F F Mg F F Mg F F Mg F F Mg F F Mg F F Mg F F Mg F F Mg F F Mg F F Mg F F Mg F F Mg F Ge Se Se Ge Ge Se Se Ge Ge Se Se Ge Ge Se Se Ge Ge Se Se Ge Ge Se Se Ge Ge Se Se Ge Ge Se Se Ge Ge Se Se Ge Ge Se Se Ge Ge Se Se Ge Ge Se Se Ge Ge Se Se Ge Ge Se Se Ge Ge Se Se Ge Ge Se Se Ge Ge Se Se Ge Ge Se Se Ge Ge Se Se Ge Ge Se Se Ge", "substrate_atoms": 120, "positions_from_the_learned_potential_A": [[-12.11, 1.64, 7.43], [-10.59, 2.24, 8.42], [-12.11, 3.31, 9.26], [-10.59, 0.95, 9.88], [-12.11, 0.0, 10.75], [-10.59, 3.66, 11.64], [-12.11, 1.37, 12.16], [-10.59, 2.29, 13.06], [-12.11, 3.2, 13.97], [-10.59, 0.9, 14.45], [-12.11, 0.0, 15.36], [-10.59, 3.68, 16.26], [-12.11, 1.39, 16.75], [-10.59, 2.29, 17.65], [-12.11, 3.2, 18.56], [-10.59, 0.9, 19.04], [-12.11, 0.0, 19.94], [-10.59, 3.67, 20.86], [-12.1, 1.36, 21.39], [-10.59, 2.3, 22.25], [-12.11, 3.24, 23.15], [-10.6, 1.03, 23.77], [-12.12, 4.54, 24.58], [-10.6, 3.93, 25.58], [-9.08, 1.64, 7.43], [-7.57, 2.24, 8.42], [-9.08, 3.31, 9.26], [-7.57, 0.95, 9.88], [-9.08, 0.0, 10.75], [-7.57, 3.66, 11.64], [-9.08, 1.37, 12.16], [-7.57, 2.29, 13.06], [-9.08, 3.2, 13.97], [-7.57, 0.9, 14.45], [-9.08, 0.0, 15.36], [-7.57, 3.68, 16.26], [-9.08, 1.39, 16.75], [-7.57, 2.29, 17.65], [-9.08, 3.2, 18.56], [-7.57, 0.9, 19.04], [-9.08, 0.0, 19.94], [-7.57, 3.67, 20.86], [-9.08, 1.36, 21.39], [-7.57, 2.3, 22.25], [-9.08, 3.24, 23.16], [-7.56, 1.03, 23.77], [-9.08, 4.55, 24.59], [-7.56, 3.94, 25.58], [-6.05, 1.64, 7.43], [-4.54, 2.24, 8.42], [-6.05, 3.31, 9.26], [-4.54, 0.95, 9.88], [-6.05, 0.0, 10.75], [-4.54, 3.66, 11.64], [-6.05, 1.37, 12.16], [-4.54, 2.29, 13.06], [-6.05, 3.2, 13.97], [-4.54, 0.9, 14.45], [-6.05, 0.0, 15.36], [-4.54, 3.68, 16.26], [-6.05, 1.39, 16.75], [-4.54, 2.29, 17.65], [-6.05, 3.2, 18.56], [-4.54, 0.9, 19.04], [-6.05, 0.0, 19.94], [-4.54, 3.67, 20.86], [-6.06, 1.36, 21.39], [-4.54, 2.3, 22.25], [-6.05, 3.24, 23.15], [-4.53, 1.03, 23.77], [-6.04, 4.55, 24.58], [-4.53, 3.91, 25.56], [-3.03, 1.64, 7.43], [-1.51, 2.24, 8.42], [-3.03, 3.31, 9.26], [-1.51, 0.95, 9.88], [-3.03, 0.0, 10.75], [-1.51, 3.66, 11.64], [-3.03, 1.37, 12.16], [-1.51, 2.29, 13.06], [-3.03, 3.2, 13.97], [-1.51, 0.9, 14.45], [-3.03, 0.0, 15.36], [-1.51, 3.68, 16.26], [-3.03, 1.39, 16.75], [-1.51, 2.29, 17.65], [-3.03, 3.2, 18.56], [-1.51, 0.9, 19.04], [-3.03, 0.0, 19.94], [-1.51, 3.67, 20.85], [-3.03, 1.35, 21.39], [-1.51, 2.29, 22.24], [-3.03, 3.24, 23.13], [-1.51, 1.03, 23.77], [-3.02, 4.53, 24.56], [-1.51, 3.86, 25.53], [-0.0, 1.64, 7.43], [-13.62, 2.24, 8.42], [-0.0, 3.31, 9.26], [-13.62, 0.95, 9.88], [-0.0, 0.0, 10.75], [-13.62, 3.66, 11.64], [-15.13, 1.37, 12.16], [-13.62, 2.29, 13.06], [0.0, 3.2, 13.97], [-13.62, 0.9, 14.45], [0.0, 0.0, 15.36], [-13.62, 3.68, 16.26], [0.0, 1.39, 16.75], [-13.62, 2.29, 17.65], [0.0, 3.2, 18.56], [-13.62, 0.9, 19.04], [0.0, 0.0, 19.94], [-13.62, 3.67, 20.86], [-15.13, 1.35, 21.39], [-13.62, 2.29, 22.24], [-15.13, 3.24, 23.13], [-13.62, 1.03, 23.76], [-0.0, 4.53, 24.56], [-13.63, 3.9, 25.56], [-9.27, 0.78, 53.05], [-7.38, 2.49, 52.83], [-9.27, 0.21, 50.57], [-7.38, 3.09, 50.36], [-9.27, 2.0, 47.53], [-7.38, 0.29, 47.27], [-9.27, 2.58, 45.04], [-7.38, 4.29, 44.77], [-9.27, 0.77, 42.07], [-7.38, 2.48, 41.81], [-9.27, 0.18, 39.58], [-7.38, 3.07, 39.31], [-9.27, 2.0, 36.61], [-7.38, 0.29, 36.35], [-9.27, 2.58, 34.12], [-7.38, 4.29, 33.85], [-9.22, 0.82, 31.02], [-7.34, 2.54, 30.83], [-9.23, 0.23, 28.53], [-7.34, 3.09, 28.34], [-13.06, 0.78, 53.05], [-11.16, 2.49, 52.83], [-13.05, 0.21, 50.57], [-11.16, 3.09, 50.36], [-13.05, 2.0, 47.53], [-11.16, 0.29, 47.27], [-13.05, 2.58, 45.04], [-11.16, 4.29, 44.77], [-13.05, 0.77, 42.07], [-11.16, 2.48, 41.81], [-13.05, 0.18, 39.58], [-11.16, 3.07, 39.31], [-13.05, 2.0, 36.61], [-11.16, 0.29, 36.35], [-13.05, 2.58, 34.12], [-11.16, 4.29, 33.85], [-13.0, 0.82, 31.02], [-11.12, 2.54, 30.83], [-13.01, 0.24, 28.54], [-11.12, 3.1, 28.34], [-1.71, 0.78, 53.05], [-14.94, 2.49, 52.83], [-1.7, 0.21, 50.57], [-14.94, 3.09, 50.36], [-1.7, 2.0, 47.53], [-14.94, 0.29, 47.27], [-1.7, 2.58, 45.04], [-14.94, 4.29, 44.77], [-1.7, 0.77, 42.07], [-14.94, 2.48, 41.81], [-1.7, 0.18, 39.58], [-14.94, 3.07, 39.31], [-1.7, 2.0, 36.61], [-14.94, 0.29, 36.35], [-1.7, 2.58, 34.12], [-14.94, 4.29, 33.85], [-1.66, 0.82, 31.01], [-14.9, 2.54, 30.81], [-1.66, 0.24, 28.54], [-14.9, 3.11, 28.33], [-5.49, 0.78, 53.05], [-3.59, 2.49, 52.83], [-5.49, 0.21, 50.57], [-3.59, 3.09, 50.36], [-5.48, 2.0, 47.53], [-3.59, 0.29, 47.27], [-5.48, 2.58, 45.04], [-3.59, 4.29, 44.77], [-5.48, 0.77, 42.07], [-3.59, 2.48, 41.81], [-5.48, 0.18, 39.58], [-3.59, 3.07, 39.31], [-5.48, 2.0, 36.61], [-3.59, 0.29, 36.35], [-5.48, 2.58, 34.12], [-3.59, 4.29, 33.85], [-5.45, 0.82, 31.02], [-3.55, 2.53, 30.81], [-5.45, 0.23, 28.53], [-3.55, 3.1, 28.33]], "relaxed_positions_A": [[-12.11, 1.64, 7.43], [-10.59, 2.24, 8.42], [-12.11, 3.31, 9.26], [-10.59, 0.95, 9.88], [-12.11, 0.0, 10.75], [-10.59, 3.66, 11.64], [-12.11, 1.37, 12.16], [-10.59, 2.29, 13.06], [-12.11, 3.2, 13.97], [-10.59, 0.9, 14.45], [-12.11, 0.0, 15.36], [-10.59, 3.68, 16.26], [-12.11, 1.39, 16.75], [-10.59, 2.29, 17.65], [-12.11, 3.2, 18.56], [-10.59, 0.9, 19.04], [-12.11, 0.0, 19.94], [-10.59, 3.66, 20.83], [-12.1, 1.36, 21.38], [-10.59, 2.31, 22.27], [-12.11, 3.28, 23.11], [-10.6, 1.04, 23.77], [-12.12, 4.54, 24.59], [-10.6, 3.88, 25.52], [-9.08, 1.64, 7.43], [-7.57, 2.24, 8.42], [-9.08, 3.31, 9.26], [-7.57, 0.95, 9.88], [-9.08, 0.0, 10.75], [-7.57, 3.66, 11.64], [-9.08, 1.37, 12.16], [-7.57, 2.29, 13.06], [-9.08, 3.2, 13.97], [-7.57, 0.9, 14.45], [-9.08, 0.0, 15.36], [-7.57, 3.68, 16.26], [-9.08, 1.39, 16.75], [-7.57, 2.29, 17.65], [-9.08, 3.2, 18.56], [-7.57, 0.9, 19.04], [-9.08, 0.0, 19.94], [-7.57, 3.66, 20.84], [-9.08, 1.36, 21.38], [-7.57, 2.31, 22.27], [-9.08, 3.28, 23.13], [-7.57, 1.04, 23.77], [-9.08, 4.56, 24.6], [-7.56, 3.89, 25.53], [-6.05, 1.64, 7.43], [-4.54, 2.24, 8.42], [-6.05, 3.31, 9.26], [-4.54, 0.95, 9.88], [-6.05, 0.0, 10.75], [-4.54, 3.66, 11.64], [-6.05, 1.37, 12.16], [-4.54, 2.29, 13.06], [-6.05, 3.2, 13.97], [-4.54, 0.9, 14.45], [-6.05, 0.0, 15.36], [-4.54, 3.68, 16.26], [-6.05, 1.39, 16.75], [-4.54, 2.29, 17.65], [-6.05, 3.2, 18.56], [-4.54, 0.9, 19.04], [-6.05, 0.0, 19.94], [-4.54, 3.66, 20.83], [-6.06, 1.36, 21.38], [-4.54, 2.31, 22.27], [-6.05, 3.28, 23.12], [-4.54, 1.04, 23.77], [-6.05, 4.55, 24.59], [-4.53, 3.84, 25.49], [-3.03, 1.64, 7.43], [-1.51, 2.24, 8.42], [-3.03, 3.31, 9.26], [-1.51, 0.95, 9.88], [-3.03, 0.0, 10.75], [-1.51, 3.66, 11.64], [-3.03, 1.37, 12.16], [-1.51, 2.29, 13.06], [-3.03, 3.2, 13.97], [-1.51, 0.9, 14.45], [-3.03, 0.0, 15.36], [-1.51, 3.68, 16.26], [-3.03, 1.39, 16.75], [-1.51, 2.29, 17.65], [-3.03, 3.2, 18.56], [-1.51, 0.9, 19.04], [-3.03, 0.0, 19.94], [-1.51, 3.66, 20.83], [-3.03, 1.36, 21.38], [-1.51, 2.3, 22.26], [-3.03, 3.28, 23.09], [-1.51, 1.04, 23.77], [-3.02, 4.53, 24.58], [-1.51, 3.81, 25.47], [-0.0, 1.64, 7.43], [-13.62, 2.24, 8.42], [-0.0, 3.31, 9.26], [-13.62, 0.95, 9.88], [-0.0, 0.0, 10.75], [-13.62, 3.66, 11.64], [-15.13, 1.37, 12.16], [-13.62, 2.29, 13.06], [0.0, 3.2, 13.97], [-13.62, 0.9, 14.45], [0.0, 0.0, 15.36], [-13.62, 3.68, 16.26], [0.0, 1.39, 16.75], [-13.62, 2.29, 17.65], [0.0, 3.2, 18.56], [-13.62, 0.9, 19.04], [0.0, 0.0, 19.94], [-13.62, 3.66, 20.83], [-15.13, 1.36, 21.38], [-13.62, 2.3, 22.26], [-15.13, 3.28, 23.09], [-13.62, 1.04, 23.77], [-0.0, 4.53, 24.57], [-13.63, 3.83, 25.48], [-9.19, 0.78, 52.95], [-7.29, 2.5, 52.74], [-9.18, 0.22, 50.48], [-7.29, 3.09, 50.26], [-9.18, 2.0, 47.44], [-7.29, 0.3, 47.18], [-9.18, 2.59, 44.95], [-7.29, 4.29, 44.68], [-9.18, 0.78, 41.98], [-7.29, 2.48, 41.71], [-9.18, 0.19, 39.49], [-7.29, 3.07, 39.22], [-9.18, 2.0, 36.52], [-7.29, 0.3, 36.25], [-9.18, 2.59, 34.03], [-7.29, 4.29, 33.76], [-9.24, 0.77, 30.99], [-7.35, 2.49, 30.81], [-9.23, 0.16, 28.49], [-7.34, 3.02, 28.33], [-12.97, 0.78, 52.95], [-11.07, 2.5, 52.74], [-12.96, 0.22, 50.48], [-11.07, 3.09, 50.26], [-12.96, 2.0, 47.44], [-11.07, 0.3, 47.18], [-12.96, 2.59, 44.95], [-11.07, 4.29, 44.68], [-12.96, 0.78, 41.98], [-11.07, 2.48, 41.71], [-12.96, 0.19, 39.49], [-11.07, 3.07, 39.22], [-12.96, 2.0, 36.52], [-11.07, 0.3, 36.25], [-12.96, 2.59, 34.03], [-11.07, 4.29, 33.76], [-13.02, 0.78, 31.01], [-11.12, 2.49, 30.8], [-13.01, 0.18, 28.52], [-11.13, 3.03, 28.33], [-1.62, 0.78, 52.95], [-14.86, 2.5, 52.74], [-1.62, 0.22, 50.48], [-14.86, 3.09, 50.26], [-1.61, 2.0, 47.44], [-14.86, 0.3, 47.18], [-1.61, 2.59, 44.95], [-14.86, 4.29, 44.68], [-1.61, 0.78, 41.98], [-14.86, 2.48, 41.71], [-1.61, 0.19, 39.49], [-14.86, 3.07, 39.22], [-1.61, 2.0, 36.52], [-14.86, 0.3, 36.25], [-1.61, 2.59, 34.03], [-14.86, 4.29, 33.76], [-1.68, 0.78, 31.01], [-14.91, 2.49, 30.79], [-1.67, 0.19, 28.53], [-14.91, 3.05, 28.32], [-5.4, 0.78, 52.95], [-3.51, 2.5, 52.74], [-5.4, 0.22, 50.48], [-3.51, 3.09, 50.26], [-5.4, 2.0, 47.44], [-3.51, 0.3, 47.18], [-5.4, 2.59, 44.95], [-3.51, 4.29, 44.68], [-5.4, 0.78, 41.98], [-3.51, 2.48, 41.71], [-5.4, 0.19, 39.49], [-3.51, 3.07, 39.22], [-5.4, 2.0, 36.52], [-3.51, 0.3, 36.25], [-5.4, 2.59, 34.03], [-3.51, 4.29, 33.76], [-5.46, 0.77, 31.0], [-3.57, 2.49, 30.79], [-5.46, 0.17, 28.5], [-3.56, 3.04, 28.32]], "largest_force_eV_per_A": 0.05}, "notes_on_the_results": {"warnings": ["The calculated cell of GeSe differs in shape from its measured one by over 5%, so the fit and the strains may not be the real crystal's."]}, "run_times": ["structure search with the learned potential PET-MAD and D3 (200 atoms): 277 s on 16 vCPUs (Intel Xeon).", "r²SCAN+rVV10 potentials and edges of a bulk crystal in our DFT code, 2 runs (6 to 8 atoms): 3 to 7 s each on 16 vCPUs (AMD EPYC).", "HSE06 band edges of a bulk crystal in our DFT code, 2 runs (6 to 8 atoms): 5 to 10 s each on 16 vCPUs (AMD EPYC, Intel Xeon).", "r²SCAN+rVV10 relaxation of a slab in our DFT code, 3 runs (80 to 200 atoms): 120 to 1,438 s each on 16 vCPUs (AMD EPYC).", "r²SCAN+rVV10 single point of a slab in our DFT code, 3 runs (80 to 200 atoms): 72 to 555 s each on 16 vCPUs (AMD EPYC, Intel Xeon)."]}